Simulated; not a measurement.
{"formula": "Bi8Se3", "space_group": "R-3m", "property": "surface energy and work function", "of": {"face": "(0 0 0 1)", "terminations": ["Bi, with Bi at 1.68 Å and Se at 4.09 Å beneath it as cut", "Bi, with Bi at 1.68 Å, Bi at 4.28 Å, Bi at 5.96 Å and Se at 8.37 Å beneath it as cut"]}, "method": {"name": "r²SCAN+rVV10 on a slab", "program": "dft", "known_error": "In our r²SCAN tests, work functions were 0.2 eV too low on average and up to 0.7 (37 faces of 16 crystals), and five elements' mean surface energies within 21% of measurement; compounds' are untested."}, "notes": ["The surface stress is rough: in our test on one face of a metal, it went from 0.8 to 1.9 N/m with the mesh and the thickness.", "Layers, chains or molecules can stay where the learned potential left them, with forces under the limit, so the outer atoms' moves are unsure.", "The cut breaks only long contacts, 18.2 Bi–Bi (3.62 Å) per nm², for the two new faces together.", "The slab's two sides differ, so its energy and stress are their means, and any pair of numbers is in the order of the terminations.", "The slab is bare and stoichiometric. A learned potential (PET-OMat) chose its cut and starting positions, from which r²SCAN+rVV10 relaxed it, with its middle held. A reconstruction may have been missed, and no other thickness was tried.", "The values leave out spin–orbit coupling."], "caution": "The crystal's structure or ground state is in some doubt; see the notes after the results.", "values": {"mean_surface_energy_J_per_m2": 0.27, "work_function_eV": [4.52, 4.24], "mean_tensile_surface_stress_averaged_over_directions_N_per_m": 0.8, "outer_atoms_move_out_from_slab_middle_A": [{"Bi": 0.04}, {"Bi": 0.04}]}, "structure": {"cell": {"a": 4.368, "c": 64.606}, "sites": [["Bi", "6c", 0, 0, 0.0873], ["Bi", "6c", 0, 0, 0.1797], ["Bi", "6c", 0, 0, 0.3609], ["Bi", "6c", 0, 0, 0.4467], ["Se", "3a", 0, 0, 0], ["Se", "6c", 0, 0, 0.2833]], "relaxed_in": "r²SCAN+rVV10", "starting_structure": "a calculated one, made by putting other elements into a structure from the Materials Project or the Crystallography Open Database and relaxing it with the learned potential PET-OMat", "slab": {"atoms": 11, "thickness_A": 21.5, "surface_cell": {"a": 4.37, "b": 4.37, "gamma": 120.0}}}, "ground_state": {"method": "r²SCAN+rVV10", "program": "dft", "energy_above_hull_meV_per_atom": 7, "magnetic_order": "none"}, "notes_on_the_results": {"notes": ["Another cut of this face gives 0.25 J/m², as the mean of its two sides.", "The remaining notes are on the crystal's structure and ground state.", "The ground state's bands, in r²SCAN+rVV10, touch or overlap only slightly, and that functional can close a real gap.", "Spin–orbit coupling takes the ground state's density of states at the Fermi level from 0.06 to 0.13 per eV per atom."]}, "run_times": {"this_property": ["The learned potential PET-OMat, first guess at the structure, which DFT may not use (11 atoms): 7 s on 4 vCPUs (AMD EPYC).", "The learned potential PET-OMat, screening and relaxations of candidate slabs, 3 runs (at most 128 atoms): from 74 s (1 face) to 6.2 min (15 faces) on 16 vCPUs, summing to 9.7 min.", "r²SCAN+rVV10 relaxation in a fixed cell, 7 runs (cell with vacuum): from 19 s (11 atoms, 81 k-points, 5 steps) to 11 min (66 atoms, 10 k-points, 12 steps) on 16 vCPUs, summing to 19 min.", "r²SCAN+rVV10 single point, 11 runs: from 6 s (11 atoms, 169 k-points, cell with vacuum) to 5.9 min (66 atoms, 21 k-points, cell with vacuum) on 16 vCPUs, summing to 14 min.", "Together these used 11 vCPU-hours.", "These runs were for 7 cuts of its faces together."]}}